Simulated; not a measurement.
{"material": "ZrCo on AlGaN₂(10-10)", "family": "contacts to nitride semiconductors", "design": {"semiconductor": "AlGaN2", "face": "(10-10)", "contact": "ZrCo"}, "method": "Our DFT code. The contact is strained by up to 7% to fit the semiconductor's face, in up to eight orientations. For each, the learned potential PET-MAD searches where the two crystals end and how their outer atoms lie. Cells are ranked by its interface energy plus its energy for straining 1 nm of the contact. The lowest four, of those within 0.4 J/m² of the lowest, are relaxed in r²SCAN with PAW at 480 eV. Each alternates semiconductor and contact, with no vacuum and two interfaces, which are searched separately. Unless the face is polar, its barrier is the mean of the two. The electrostatic potential in the semiconductor's middle places the bulk's HSE06 band edges against r²SCAN's Fermi level, and the result is the mean over the cells. A cell's k-mesh is shifted to leave out the zone's centre and its other high-symmetry points, so that r²SCAN's narrow gap holds the Fermi level back less. VASP supplied the edges' small steps from the k-mesh to the true extrema, and the valence edge's rise by spin–orbit coupling.", "check_against_measurements": {"summary": "This method failed its comparison with measurements on such contacts. Against published electron barriers of 13 contacts on GaN and AlN, it was 1.16 eV off (root mean square), though studies of n-type and p-type layers differ by more than that among themselves. Within one study, the difference between two contacts was 1.00 eV off, which is worse than the 0.42 eV of predicting none. AlGaN₂, BN, most compounds and interface energies are unchecked. That comparison came before the search was made to favour stoichiometric faces, and a rerun of most of its cases was still worse than predicting none. The calculated gaps of GaN and AlN are 3.15 and 5.61 eV, against a measured 3.43 (Liu et al., MRS Proceedings) and 6.02 (Physical Review B 82, 075208, 2010). So these values are this method's, and aren't known to be a real contact's.", "properties": {}}, "no_result": "1 of its 1 cells gave no result, as their electrons didn't reach self-consistency, their distances or energies were impossible, or their runs were lost.", "run_times": ["structure search with the learned potential PET-MAD (186 atoms): 1,162 s on 16 vCPUs (AMD EPYC)."]}